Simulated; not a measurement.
{"formula": "MgPt2Au", "space_group": "P4/mmm", "property": "Bader charges", "method": {"name": "r²SCAN, with Bader's analysis of the density", "program": "our DFT code", "known_error": "In our tests on over 100 crystals, our DFT code's and VASP's mean charges of an element differed by 0.01 e in the median, and by about 0.3 e at most, in perchlorates, where our DFT code's match a calculation with all the electrons."}, "notes": ["A Bader charge is not an oxidation state: in a salt it's usually smaller, and in an alloy it also counts how the atoms share the space.", "Our own script averages the atoms' charges, and gives any maximum of the density on a bond between two like atoms of a non-metal or metalloid to those atoms.", "Electrons between the atoms, as in an electride, count as an atom's unless the density has a maximum there.", "The values leave out spin–orbit coupling."], "values": {"mean_charges_e": {"Mg": 1.66, "Pt": -0.61, "Au": -0.43}, "mean_basin_volumes_Å3": {"Mg": 5.1, "Pt": 19.6, "Au": 18.9}}, "structure": {"cell": {"a": 3.985, "c": 3.979}, "sites": [["Mg", "1a", 0, 0, 0], ["Pt", "2e", 0, 0.5, 0.5], ["Au", "1c", 0.5, 0.5, 0]], "relaxed_in": "r²SCAN", "starting_structure": "a calculated one from the Alexandria database"}, "ground_state": {"method": "r²SCAN", "program": "our DFT code", "energy_above_hull_meV_per_atom": 24, "magnetic_order": "none"}, "run_times": {"this_property": ["Our DFT code, r²SCAN single point with Bader charges (4 atoms, 3,168 k-points): 17 s on 4 vCPUs (AMD EPYC)."]}}